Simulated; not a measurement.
{"formula": "Mn3Ni12Ga", "space_group": "P4/mmm", "property": "electric field gradients and quadrupole couplings", "method": {"name": "r²SCAN", "program": "our DFT code", "known_error": "In our tests on 74 crystals, none a known magnet or with a U, 83 quadrupole couplings lay typically 10% from the measured ones, but small ones can be far off, and in four salts with nearly degenerate d orbitals Fe's Mössbauer splittings were mostly 1.6 to 3 times too large."}, "notes": ["The gradients are for atoms at rest. Vzz is the tensor's principal value of largest size. A coupling is the size of eQVzz/h, for the isotope's tabulated quadrupole moment Q (Stone, IAEA, INDC(NDS)-0833, 2021). A site's number counts its element's sites in the structure's order.", "The gradients are those of the magnetic state, whose order, uneven filling of the orbitals or slight distortion can give a site a gradient or an asymmetry that the structure's symmetry forbids. Where it makes a site's atoms differ, the largest is given. An NQR line leaves out the hyperfine field of that order, which would split it.", "The remaining notes are on the crystal's structure and ground state.", "r²SCAN can give a metal moments that are too large, or that the real one lacks, and can choose the wrong order."], "caution": "Some of these results are doubtful; see the notes after them.", "values": {"sites": {"Mn1": {"Vzz_1e21_V_per_m2": null}, "Mn2": {"Vzz_1e21_V_per_m2": 0.02}, "Ni1": {"Vzz_1e21_V_per_m2": 1.09, "asymmetry": 0.0, "isotope": "61Ni", "quadrupole_coupling_size_MHz": 4.25, "highest_NQR_line_MHz": 2.13}, "Ni2": {"Vzz_1e21_V_per_m2": -0.79, "asymmetry": 0.0, "isotope": "61Ni", "quadrupole_coupling_size_MHz": 3.1, "highest_NQR_line_MHz": 1.55}, "Ni3": {"Vzz_1e21_V_per_m2": 1.2, "asymmetry": 0.0, "isotope": "61Ni", "quadrupole_coupling_size_MHz": 4.68, "highest_NQR_line_MHz": 2.34}, "Ni4": {"Vzz_1e21_V_per_m2": 1.1, "asymmetry": 0.07, "isotope": "61Ni", "quadrupole_coupling_size_MHz": 4.31, "highest_NQR_line_MHz": 2.15}, "Ni5": {"Vzz_1e21_V_per_m2": -0.18, "asymmetry": 0.31, "isotope": "61Ni", "quadrupole_coupling_size_MHz": 0.694, "highest_NQR_line_MHz": 0.353}, "Ga": {"Vzz_1e21_V_per_m2": 0.04, "asymmetry": 0.0, "Vzz_axis": "along c", "isotope": "69Ga", "quadrupole_coupling_size_MHz": 0.18, "highest_NQR_line_MHz": 0.09}}}, "structure": {"cell": {"a": 3.553, "c": 14.125}, "sites": [["Mn", "1a", 0, 0, 0], ["Mn", "2g", 0, 0, 0.2507], ["Ni", "1c", 0.5, 0.5, 0], ["Ni", "1d", 0.5, 0.5, 0.5], ["Ni", "2h", 0.5, 0.5, 0.2514], ["Ni", "4i", 0, 0.5, 0.1254], ["Ni", "4i", 0, 0.5, 0.3761], ["Ga", "1b", 0, 0, 0.5]], "relaxed_in": "r²SCAN", "starting_structure": "a calculated one from the Alexandria database"}, "ground_state": {"method": "r²SCAN", "program": "our DFT code", "energy_above_hull_meV_per_atom": 0, "magnetic_order": "ferromagnetic"}, "notes_on_the_results": {"notes": ["In 10²¹ V/m², Vzz comes out as +0.03 (asymmetry 0.00) at Mn1. That isn't given as a value, since it changes much with the k-points.", "At Ga, a coarser mesh of k-points changes the gradient by 19%.", "By Löwdin's projections, Ga's p orbital along the axis of Vzz holds 0.95 electrons, and the two across it 0.90 each on average. These counts move charge from anions to cations, so they compare only between sites with like neighbours, and to about 0.03 electron. In our tests an imbalance of under 0.2 electron followed the gradient poorly.", "The gradient at Ni1, Ni2, Ni3, Ni4 and Ni5 is less sure than the known error says. In our repeats of gradients over 0.3 × 10²¹ V/m² that passed our other checks, our DFT code's and VASP's sizes differed by over a quarter at 17 of 48 sites of Ni and 12 of 44 of Ir, against 4% of all others.", "At Mn2, Ni1, Ni2, Ni3, Ni4 and Ni5, a coarser mesh of k-points may change the gradient by up to a quarter, or by 0.04 × 10²¹ V/m² where it is small.", "At Mn2 the asymmetry comes out as 0.00, and 55Mn's coupling and highest NQR line as 0.194 and 0.058 MHz. Only Vzz is given as a value, and it shows only that the gradient is near zero, since in a metal so small a one may be mostly the k-mesh's noise."]}, "run_times": {"this_property": ["Our DFT code, r²SCAN single point with electric field gradients, 2 runs (16 atoms, spin-polarised): 28 s (484 k-points) and 54 s (1,014 k-points) on 16 vCPUs (AMD EPYC).", "Our DFT code, r²SCAN single point (16 atoms, 1,176 k-points, spin-polarised): 83 s on 16 vCPUs (AMD EPYC).", "Together these used 44 vCPU-minutes."]}}